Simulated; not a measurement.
{"material": "amorphous SiO₂/largely crystalline HfO₂ with an oxide layer of 75% Ac and 25% Y", "family": "dipole layers between amorphous silica and largely crystalline hafnia", "design": {"dopant": "Y", "codopant": "Ac", "share": 75}, "added_cations_1e14_per_cm2": {"Ac": 5.44, "Y": 1.81}, "method": "Learned potentials made this structure. NEP89 quenched the two films, and PET-MAD relaxed them, and then, with every mass set to 25 u, melted the middle of the stack at 5000 K, held it at 3200 K for 4.5 ps, cooled it to 1400 K in 9 ps and then to 100 K, and relaxed it. r²SCAN at 500 eV (PAW, Γ point, dipole correction) then relaxed it for up to 12 steps, towards 0.12 eV/Å. Atoms tagged 0 stayed where the potentials put them, and those tagged 2 moved as one body. The undoped stacks' and crystalline oxides' values were calculated beforehand in the DFT code, with the same PAW files. A threshold shift is the vacuum step of a blank, which is the same stack with a layer of HfO₂, less this stack's.", "check_against_measurements": "This method missed its check: for six elements, differences between mean shifts were 0.32 V off, where 0.25 was allowed and predicting no change gives 0.44. That supports a large change's direction, and not its size. The other quantities are unchecked. No measured shift was compared for Ac. Measured with Y alone, in other stacks: −0.14 V for 0.1 nm of its oxide, and −0.22 V for 0.7 nm (Zheng et al., IEEE Transactions on Electron Devices, 2022).", "limits": "There is no silicon channel, gate metal or fixed charge, and the layer was put at the interface by hand. The potentials have no explicit long-range electrostatics. PET-MAD's energies favour large dipoles more than r²SCAN's do, so it probably exaggerates differences between layers. The slab's free faces can set its gap. The melt's height is fixed by an assumed volume for each oxide, which the added thickness mostly repeats.", "note": "This is one small glass. Its step scatters from glass to glass by 0.6 to 1.2 V, depending on the layer, so only the mean of many is a prediction. A state's shares are as the DFT code divides it among the atoms, and another division would give other shares.", "zero_of_the_shifts": "The blank only adds HfO₂ to HfO₂, which should shift nothing, yet its vacuum step lies 0.26 ± 0.05 V from that of the stack with no layer, for an unknown cause. So the zero of these shifts is unsure by about that much, and those from the blank were mostly more negative than the measured ones.", "threshold_shift_of_all_cells_V": {"mean": -0.555, "standard_error": 0.07, "cells": 128, "mean_from_the_stack_with_no_layer": -0.291}, "r2SCAN": {"vacuum_step_hafnia_less_silica_eV": -1.814, "slab_gap_eV": 3.851, "highest_filled_state_shares": {"O": 0.94, "Si": 0.02, "Hf": 0.02, "Ac": 0.02, "Y": 0.0}, "lowest_empty_state_shares": {"O": 0.4, "Si": 0.0, "Hf": 0.59, "Ac": 0.0, "Y": 0.0}, "threshold_shift_V": 0.118, "largest_force_left_eV_per_angstrom": 0.088, "dopants": {"Ac": {"effective_coordination_number": 6.22, "oxygen_bond_angstrom": 2.568, "share_of_its_oxygens_on_Si": 0.36, "share_of_its_oxygens_on_Hf": 0.73}, "Y": {"effective_coordination_number": 5.54, "oxygen_bond_angstrom": 2.278, "share_of_its_oxygens_on_Si": 0.4, "share_of_its_oxygens_on_Hf": 0.5}}, "Si_O_Si_bridges": 42, "oxygens_on_one_Si": 12, "O_O_bonds": 0}, "structure_from_the_learned_potentials": {"cell_angstrom": [10.5, 10.5, 30.0], "elements": "O O O O O Si Si O O O O O O O Si O O Si O O O Si Si Si Si O O Si O O O Si O Si O O O O O O O Si O O O Si O Si O O Si Si O O Si O Si O O Si Si O O O Si O Si O O Si O Si O O O O Hf Hf O Hf Hf O O O O O O O O Hf O O Hf Hf O Hf O Hf Hf O O O Hf O Hf Hf O Hf O Hf O O O O Hf O Hf Hf O Hf O Hf O Hf O O O O O O O O O O O O O O O Hf Hf Hf O O O O O Ac Ac O Ac O O O Ac Ac O O Y Ac Y O O O", "tags": "00010000110000011110000101110100111110010010011010111110110100111001111021121221221111122221212221111121122211212212122211121112221211222121211211111111111111111111", "positions_angstrom": [[8.595, 2.858, 5.456], [7.49, 2.323, 7.766], [4.572, 2.184, 8.051], [3.746, 3.633, 13.217], [8.938, 7.068, 8.708], [7.246, 3.088, 6.357], [4.482, 1.883, 6.462], [7.182, 4.684, 6.64], [7.769, 5.918, 19.993], [4.93, 9.605, 10.044], [0.291, 10.341, 8.121], [3.583, 8.041, 6.004], [9.866, 8.601, 6.415], [5.073, 6.066, 6.568], [10.054, 2.414, 6.058], [10.273, 4.142, 11.946], [2.902, 6.588, 13.081], [4.378, 2.988, 9.544], [3.364, 2.357, 10.693], [5.875, 2.416, 5.778], [7.478, 7.368, 6.606], [3.532, 6.531, 6.608], [8.811, 2.454, 8.688], [5.984, 8.678, 14.048], [6.568, 6.095, 7.143], [9.065, 3.757, 9.622], [2.346, 10.286, 10.566], [1.438, 3.307, 16.413], [2.935, 6.519, 8.129], [3.783, 4.552, 9.595], [10.207, 0.818, 5.72], [3.209, 9.513, 6.592], [0.957, 3.441, 14.845], [10.131, 8.851, 11.94], [0.343, 10.336, 12.445], [2.654, 9.226, 12.953], [9.041, 1.162, 9.642], [2.65, 5.409, 5.795], [6.499, 6.269, 8.764], [5.844, 2.718, 10.301], [4.184, 0.282, 6.216], [2.167, 3.931, 6.336], [0.907, 5.399, 9.888], [8.343, 9.506, 8.233], [10.048, 2.59, 7.668], [7.731, 6.808, 9.771], [5.037, 1.513, 12.52], [9.527, 10.202, 9.13], [8.658, 5.923, 10.801], [0.786, 3.398, 5.632], [3.642, 2.325, 12.304], [1.959, 10.46, 12.126], [9.747, 9.269, 10.424], [3.114, 7.846, 10.643], [2.43, 7.747, 12.141], [2.064, 4.099, 7.97], [3.38, 9.235, 9.792], [7.37, 9.497, 14.509], [1.741, 9.798, 5.996], [9.908, 4.834, 10.538], [8.673, 8.107, 7.439], [3.147, 9.31, 8.194], [0.834, 7.772, 11.858], [5.54, 9.009, 12.526], [6.164, 9.344, 11.066], [3.262, 2.797, 5.931], [2.335, 5.307, 9.041], [7.08, 8.092, 10.549], [7.429, 2.595, 12.525], [6.372, 1.803, 11.59], [9.045, 8.296, 12.932], [0.245, 10.005, 6.531], [3.904, 2.685, 24.477], [8.575, 1.131, 18.152], [8.413, 2.661, 15.414], [1.462, 2.684, 24.538], [8.771, 2.93, 17.326], [2.612, 4.433, 24.112], [9.112, 7.933, 22.523], [9.538, 7.888, 20.22], [0.023, 6.183, 23.013], [9.152, 9.688, 24.473], [4.135, 7.978, 19.27], [2.57, 7.757, 16.718], [7.809, 3.19, 20.285], [8.114, 5.626, 15.658], [10.33, 7.554, 15.462], [9.152, 2.688, 24.476], [6.71, 2.685, 24.53], [2.61, 0.933, 24.111], [6.391, 0.936, 22.712], [5.262, 5.92, 20.879], [7.858, 4.435, 24.105], [0.631, 7.952, 17.197], [1.462, 9.682, 24.536], [0.025, 2.685, 23.007], [9.114, 0.942, 22.52], [3.352, 4.112, 20.527], [4.118, 0.72, 20.255], [7.752, 8.047, 16.662], [5.121, 2.892, 20.913], [2.613, 9.946, 20.581], [2.611, 7.932, 24.113], [9.538, 7.228, 18.304], [7.949, 6.163, 17.602], [5.273, 6.186, 23.003], [6.387, 4.436, 22.714], [7.858, 7.934, 24.105], [10.045, 9.761, 20.825], [8.427, 7.571, 14.78], [3.864, 0.936, 22.526], [9.437, 4.591, 18.329], [6.711, 6.186, 24.529], [3.904, 9.688, 24.483], [5.99, 7.637, 20.004], [3.862, 7.939, 22.526], [2.614, 7.908, 20.498], [7.861, 0.936, 24.103], [1.14, 0.934, 22.722], [0.026, 9.683, 23.007], [4.453, 5.117, 15.766], [6.35, 4.391, 19.729], [2.598, 5.847, 19.972], [5.274, 2.685, 23.004], [10.379, 6.168, 20.944], [6.993, 4.071, 17.756], [4.95, 9.222, 15.197], [1.138, 4.436, 22.726], [1.464, 6.183, 24.544], [3.907, 6.186, 24.48], [3.457, 0.503, 18.158], [6.712, 9.686, 24.531], [10.493, 2.782, 20.817], [0.76, 9.895, 17.076], [9.109, 4.441, 22.521], [3.86, 4.439, 22.523], [9.152, 6.184, 24.485], [4.425, 4.109, 18.739], [1.139, 7.93, 22.724], [4.425, 2.279, 17.621], [5.273, 9.686, 23.008], [9.461, 4.412, 20.345], [0.324, 2.558, 17.327], [6.389, 7.936, 22.714], [5.69, 1.231, 18.922], [2.708, 2.315, 19.994], [6.011, 6.559, 18.267], [9.732, 2.414, 13.328], [7.728, 0.683, 20.432], [2.389, 1.352, 12.842], [6.286, 4.077, 14.774], [1.954, 4.802, 16.81], [6.453, 7.127, 14.145], [2.753, 2.304, 16.418], [0.877, 0.755, 19.216], [2.833, 10.08, 15.809], [7.685, 8.706, 19.742], [1.018, 8.169, 19.377], [3.762, 6.111, 17.628], [6.91, 10.29, 16.696], [2.658, 5.031, 14.474], [6.919, 0.298, 11.176], [5.588, 1.9, 16.133], [5.452, 9.729, 20.897]]}, "structure_after_r2SCAN": {"cell_angstrom": [10.5, 10.5, 30.0], "elements": "O O O O O Si Si O O O O O O O Si O O Si O O O Si Si Si Si O O Si O O O Si O Si O O O O O O O Si O O O Si O Si O O Si Si O O Si O Si O O Si Si O O O Si O Si O O Si O Si O O O O Hf Hf O Hf Hf O O O O O O O O Hf O O Hf Hf O Hf O Hf Hf O O O Hf O Hf Hf O Hf O Hf O O O O Hf O Hf Hf O Hf O Hf O Hf O O O O O O O O O O O O O O O Hf Hf Hf O O O O O Ac Ac O Ac O O O Ac Ac O O Y Ac Y O O O", "tags": "00010000110000011110000101110100111110010010011010111110110100111001111021121221221111122221212221111121122211212212122211121112221211222121211211111111111111111111", "positions_angstrom": [[8.595, 2.858, 5.456], [7.49, 2.323, 7.766], [4.572, 2.184, 8.051], [3.583, 3.636, 13.049], [8.938, 7.068, 8.708], [7.246, 3.088, 6.357], [4.482, 1.883, 6.462], [7.182, 4.684, 6.64], [7.81, 5.435, 19.617], [5.003, 9.67, 9.906], [0.291, 10.341, 8.121], [3.583, 8.041, 6.004], [9.866, 8.601, 6.415], [5.073, 6.066, 6.568], [10.054, 2.414, 6.058], [10.309, 4.124, 11.894], [3.04, 6.535, 12.957], [4.35, 2.985, 9.512], [3.319, 2.29, 10.588], [5.875, 2.416, 5.778], [7.478, 7.368, 6.606], [3.532, 6.531, 6.608], [8.811, 2.454, 8.688], [6.016, 8.226, 13.739], [6.568, 6.095, 7.143], [9.051, 3.772, 9.586], [2.39, 10.229, 10.514], [1.413, 2.984, 16.178], [2.935, 6.519, 8.129], [3.771, 4.55, 9.604], [10.207, 0.818, 5.72], [3.209, 9.513, 6.592], [0.902, 3.269, 14.654], [10.26, 8.71, 11.809], [0.39, 10.19, 12.409], [2.74, 9.157, 12.855], [9.044, 1.161, 9.644], [2.65, 5.409, 5.795], [6.499, 6.269, 8.764], [5.816, 2.713, 10.247], [4.184, 0.282, 6.216], [2.167, 3.931, 6.336], [0.901, 5.41, 9.851], [8.343, 9.506, 8.233], [10.048, 2.59, 7.668], [7.739, 6.786, 9.765], [5.006, 1.561, 12.457], [9.527, 10.202, 9.13], [8.645, 5.89, 10.787], [0.786, 3.398, 5.632], [3.561, 2.305, 12.204], [1.987, 10.374, 12.062], [9.797, 9.237, 10.364], [3.321, 7.816, 10.553], [2.592, 7.681, 12.013], [2.064, 4.099, 7.97], [3.463, 9.233, 9.751], [7.422, 9.024, 14.079], [1.741, 9.798, 5.996], [9.915, 4.823, 10.518], [8.673, 8.107, 7.439], [3.147, 9.31, 8.194], [1.025, 7.736, 11.621], [5.444, 8.826, 12.337], [6.17, 9.315, 10.977], [3.262, 2.797, 5.931], [2.335, 5.307, 9.041], [7.134, 8.106, 10.492], [7.421, 2.578, 12.384], [6.343, 1.779, 11.505], [9.226, 7.994, 12.717], [0.245, 10.005, 6.531], [3.915, 2.204, 24.024], [8.69, 0.617, 17.813], [8.343, 1.987, 15.201], [1.474, 2.204, 24.085], [8.747, 2.457, 17.048], [2.623, 3.953, 23.659], [9.123, 7.453, 22.07], [9.554, 7.414, 19.759], [0.034, 5.702, 22.56], [9.164, 9.208, 24.02], [4.125, 7.532, 18.872], [2.552, 7.168, 16.188], [7.873, 2.714, 19.683], [8.086, 5.128, 15.228], [10.392, 6.76, 15.029], [9.163, 2.208, 24.023], [6.722, 2.205, 24.078], [2.622, 0.453, 23.658], [6.403, 0.456, 22.259], [5.282, 5.464, 20.45], [7.869, 3.955, 23.652], [0.64, 7.407, 16.718], [1.473, 9.202, 24.083], [0.036, 2.205, 22.554], [9.126, 0.461, 22.067], [3.376, 3.637, 20.086], [4.108, 0.229, 19.795], [7.861, 7.582, 16.202], [5.174, 2.44, 20.476], [2.615, 9.463, 20.194], [2.622, 7.452, 23.66], [9.55, 6.769, 17.875], [7.967, 5.715, 17.157], [5.284, 5.706, 22.55], [6.398, 3.956, 22.261], [7.87, 7.454, 23.652], [10.074, 9.264, 20.398], [8.468, 7.052, 14.369], [3.875, 0.456, 22.073], [9.438, 4.208, 17.88], [6.722, 5.706, 24.076], [3.916, 9.208, 24.03], [5.991, 7.206, 19.599], [3.874, 7.459, 22.073], [2.581, 7.446, 20.087], [7.872, 0.456, 23.65], [1.151, 0.454, 22.269], [0.038, 9.203, 22.554], [4.354, 4.805, 15.482], [6.379, 3.952, 19.279], [2.623, 5.39, 19.607], [5.285, 2.205, 22.551], [10.423, 5.711, 20.501], [6.962, 3.632, 17.311], [5.074, 8.671, 14.993], [1.149, 3.956, 22.273], [1.475, 5.703, 24.091], [3.918, 5.706, 24.027], [3.407, 0.037, 17.789], [6.723, 9.206, 24.078], [10.502, 2.327, 20.373], [0.761, 9.346, 16.529], [9.12, 3.961, 22.068], [3.871, 3.959, 22.07], [9.164, 5.704, 24.032], [4.448, 3.674, 18.33], [1.151, 7.449, 22.271], [4.386, 1.84, 17.233], [5.284, 9.206, 22.555], [9.499, 3.968, 19.885], [0.294, 2.159, 17.03], [6.4, 7.456, 22.261], [5.686, 0.766, 18.466], [2.736, 1.844, 19.574], [6.054, 6.102, 17.893], [9.77, 2.232, 13.148], [7.73, 0.199, 19.996], [2.366, 1.279, 12.753], [6.136, 3.729, 14.425], [1.916, 4.434, 16.705], [6.499, 6.681, 13.642], [2.679, 1.936, 16.134], [0.872, 0.245, 18.715], [2.956, 9.629, 15.467], [7.7, 8.227, 19.31], [1.056, 7.711, 18.886], [3.779, 5.708, 17.342], [7.046, 9.992, 16.182], [2.471, 5.04, 14.374], [6.901, 0.267, 11.169], [5.422, 1.404, 15.695], [5.468, 9.254, 20.458]]}, "run_times": ["melt and quench of 2 cells with the learned potential PET-MAD, 64 runs (164 atoms): 2,298 to 8,428 s each on 4 vCPUs (AMD EPYC, Intel Xeon).", "r²SCAN relaxation, 128 runs (164 atoms): 363 to 3,059 s each on 16 vCPUs (AMD EPYC, Intel Xeon).", "HSE06 single point, 4 runs (164 atoms): 1,008 to 1,417 s each on 16 vCPUs (AMD EPYC, Intel Xeon)."]}